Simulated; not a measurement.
{"material": "Tl(0001) on Pt₂Si(101) (ThH₂ structure)", "family": "metal films on silicides and a germanide", "design": {"metal": "Tl(0001)", "substrate": "Pt2Si(101)"}, "interface": "Tl(0001) on Pt₂Si(101) (ThH₂ structure)", "metal_structure": "hcp", "model": "A clean film on a clean face, at 0 K. It is strained to a common cell with at least six of its atoms to a layer, and never to a smaller one or a multiple of that, even where the two lattices match, so it usually meets the face at many different sites. The work of adhesion is the work to part them, or twice the metal's surface energy if that is less. The contact angle follows from it by the Young–Dupré equation.", "method": "r²SCAN+rVV10 with PAW at 450 eV, in the DFT code. The learned potential PET-MAD searched for the face's reconstruction and the film's placing, and DFT relaxed the lowest that it found, with the ceramic's lower half held and the film's outer layers rigid. There is no dipole correction. Each material's crystal and surface energy, and an insulator's band edges, were calculated once beforehand, and aren't among this design's timed runs.", "check_against_measurements": {"summary": "No measurement of wetting was found for these crystals, so the values are unchecked. On insulating oxides and halides, the same method's changes were 0.73 J/m² off, against 0.84 for predicting none.", "properties": {}}, "work_of_adhesion_J_per_m2": 0.94, "work_to_part_J_per_m2": 1.71, "work_to_part_before_sides_relax_J_per_m2": 1.89, "work_to_part_by_PET_MAD_J_per_m2": 1.47, "given_back_as_sides_relax_J_per_m2": {"film": 0.1, "ceramic": 0.08}, "contact_angle_degrees": 0, "metal_surface_energy_J_per_m2": 0.47, "ceramic_surface_energy_mean_of_both_faces_J_per_m2": 1.71, "first_layer_above_highest_ceramic_atom_angstrom": 2.26, "first_layer_to_nearest_ceramic_atom": {"Tl–Pt": {"least_angstrom": 2.75, "mean_angstrom": 2.87, "film_atoms": 9, "film_atoms_near_the_least": 9, "near_means_within_angstrom": 0.35}, "Tl–Si": {"least_angstrom": 3.09, "mean_angstrom": 3.36, "film_atoms": 9, "film_atoms_near_the_least": 4, "near_means_within_angstrom": 0.35}}, "in_the_top_angstrom_of_a_cell_of_the_bare_face": "1 Pt and 1 Si", "area_angstrom2": 98.0, "film_principal_strains": [0.0389, -0.0055], "angle_as_laid_between_film_shortest_in_plane_bond_and_face_shortest_repeat_degrees": 19.9, "k_mesh": [3, 3, 1], "crystals": ["Pt₂Si is indexed in I4/mmm, with a = 3.935 Å, c = 5.933 Å, as DFT relaxed it. It started from the Crystallography Open Database's entry 1539010, which PET-MAD relaxed first."], "structure_relaxed_by_PET_MAD": {"cell_angstrom": [[-7.873, -6.887, 0.0], [2.424, -10.331, 0.0], [0.0, 0.0, 29.672]], "elements": ["Pt", "Pt", "Pt", "Pt", "Pt", "Pt", "Pt", "Si", "Si", "Si", "Si", "Si", "Si", "Si", "Pt", "Pt", "Pt", "Pt", "Pt", "Pt", "Pt", "Pt", "Pt", "Pt", "Pt", "Pt", "Pt", "Pt", "Si", "Si", "Si", "Si", "Si", "Si", "Si", "Pt", "Pt", "Pt", "Pt", "Pt", "Pt", "Pt", "Pt", "Pt", "Pt", "Pt", "Pt", "Pt", "Pt", "Si", "Si", "Si", "Si", "Si", "Si", "Si", "Pt", "Pt", "Pt", "Pt", "Pt", "Pt", "Pt", "Tl", "Tl", "Tl", "Tl", "Tl", "Tl", "Tl", "Tl", "Tl", "Tl", "Tl", "Tl", "Tl", "Tl", "Tl", "Tl", "Tl", "Tl", "Tl", "Tl", "Tl", "Tl", "Tl", "Tl", "Tl", "Tl", "Tl", "Tl", "Tl", "Tl", "Tl", "Tl", "Tl", "Tl", "Tl", "Tl"], "positions_angstrom": [[-4.211, -11.161, 5.5], [-2.308, -7.718, 5.5], [-6.375, -7.718, 5.5], [-0.405, -4.274, 5.5], [-4.472, -4.274, 5.5], [-0.144, -11.161, 5.5], [1.759, -7.718, 5.5], [-6.214, -12.301, 6.004], [-4.311, -8.858, 6.004], [-0.505, -1.97, 6.004], [-2.408, -5.414, 6.004], [-4.051, -15.745, 6.004], [-2.147, -12.301, 6.004], [-0.244, -8.858, 6.004], [-4.113, -13.462, 6.941], [-2.21, -10.019, 6.941], [-6.277, -10.019, 6.941], [-0.307, -6.575, 6.941], [-4.374, -6.575, 6.941], [-2.471, -3.131, 6.941], [1.857, -10.019, 6.941], [-6.147, -12.338, 8.523], [-4.243, -8.895, 8.523], [-0.437, -2.007, 8.523], [-2.34, -5.451, 8.523], [-3.983, -15.782, 8.523], [-2.08, -12.338, 8.523], [-0.176, -8.895, 8.523], [-4.067, -13.487, 9.353], [-2.164, -10.043, 9.353], [-6.231, -10.043, 9.353], [-0.26, -6.599, 9.353], [-4.328, -6.599, 9.353], [-2.424, -3.156, 9.353], [1.903, -10.043, 9.353], [-4.169, -11.18, 10.183], [-2.261, -7.736, 10.19], [-6.33, -7.744, 10.189], [-0.363, -4.298, 10.184], [-4.433, -4.295, 10.186], [-0.103, -11.181, 10.182], [1.808, -7.739, 10.184], [-4.057, -13.478, 11.797], [-2.154, -10.04, 11.784], [-6.23, -10.052, 11.797], [-0.241, -6.604, 11.797], [-4.32, -6.6, 11.794], [-2.426, -3.15, 11.778], [1.909, -10.049, 11.779], [-4.156, -11.175, 12.686], [-2.234, -7.737, 12.72], [-6.29, -7.761, 12.721], [-0.346, -4.326, 12.69], [-4.414, -4.307, 12.714], [-0.077, -11.188, 12.7], [-6.024, -14.637, 12.691], [-6.141, -12.338, 13.421], [-4.216, -8.898, 13.37], [-0.435, -2.015, 13.369], [-2.345, -5.426, 13.362], [-3.997, -15.797, 13.363], [-2.082, -12.33, 13.388], [-0.167, -8.888, 13.38], [-6.998, -14.152, 15.65], [-7.208, -10.559, 15.578], [-5.9, -17.264, 15.467], [-4.095, -12.298, 15.616], [-4.848, -8.359, 16.001], [-3.051, -15.391, 15.939], [-9.682, -16.795, 15.495], [-10.08, -13.158, 15.984], [-8.147, -20.133, 15.449], [-7.473, -16.898, 18.507], [-8.185, -13.338, 18.694], [-6.644, -20.32, 18.504], [-4.921, -14.516, 18.611], [-5.571, -11.025, 18.575], [-4.1, -17.938, 18.665], [-10.081, -19.182, 18.547], [-10.765, -15.686, 18.667], [-9.28, -22.571, 18.744], [-6.844, -14.734, 21.414], [-7.653, -11.29, 21.414], [-6.036, -18.177, 21.414], [-4.22, -12.438, 21.414], [-5.028, -8.994, 21.414], [-3.412, -15.881, 21.414], [-9.469, -17.029, 21.414], [-10.277, -13.586, 21.414], [-8.661, -20.473, 21.414], [-7.45, -16.647, 24.172], [-8.258, -13.203, 24.172], [-6.642, -20.09, 24.172], [-4.826, -14.351, 24.172], [-5.634, -10.907, 24.172], [-4.017, -17.794, 24.172], [-10.074, -18.942, 24.172], [-10.882, -15.499, 24.172], [-9.266, -22.386, 24.172]]}, "structure_relaxed_by_DFT": {"cell_angstrom": [[-7.873, -6.887, 0.0], [2.424, -10.331, 0.0], [0.0, 0.0, 29.672]], "elements": ["Pt", "Pt", "Pt", "Pt", "Pt", "Pt", "Pt", "Si", "Si", "Si", "Si", "Si", "Si", "Si", "Pt", "Pt", "Pt", "Pt", "Pt", "Pt", "Pt", "Pt", "Pt", "Pt", "Pt", "Pt", "Pt", "Pt", "Si", "Si", "Si", "Si", "Si", "Si", "Si", "Pt", "Pt", "Pt", "Pt", "Pt", "Pt", "Pt", "Pt", "Pt", "Pt", "Pt", "Pt", "Pt", "Pt", "Si", "Si", "Si", "Si", "Si", "Si", "Si", "Pt", "Pt", "Pt", "Pt", "Pt", "Pt", "Pt", "Tl", "Tl", "Tl", "Tl", "Tl", "Tl", "Tl", "Tl", "Tl", "Tl", "Tl", "Tl", "Tl", "Tl", "Tl", "Tl", "Tl", "Tl", "Tl", "Tl", "Tl", "Tl", "Tl", "Tl", "Tl", "Tl", "Tl", "Tl", "Tl", "Tl", "Tl", "Tl", "Tl", "Tl", "Tl", "Tl"], "positions_angstrom": [[-4.211, -11.161, 5.5], [-2.308, -7.718, 5.5], [-6.375, -7.718, 5.5], [-0.405, -4.274, 5.5], [-4.472, -4.274, 5.5], [-0.144, -11.161, 5.5], [1.759, -7.718, 5.5], [-6.214, -12.301, 6.004], [-4.311, -8.858, 6.004], [-0.505, -1.97, 6.004], [-2.408, -5.414, 6.004], [-4.051, -15.745, 6.004], [-2.147, -12.301, 6.004], [-0.244, -8.858, 6.004], [-4.113, -13.462, 6.941], [-2.21, -10.019, 6.941], [-6.277, -10.019, 6.941], [-0.307, -6.575, 6.941], [-4.374, -6.575, 6.941], [-2.471, -3.131, 6.941], [1.857, -10.019, 6.941], [-6.147, -12.338, 8.523], [-4.243, -8.895, 8.523], [-0.437, -2.007, 8.523], [-2.34, -5.451, 8.523], [-3.983, -15.782, 8.523], [-2.08, -12.338, 8.523], [-0.176, -8.895, 8.523], [-4.067, -13.487, 9.353], [-2.164, -10.043, 9.353], [-6.231, -10.043, 9.353], [-0.26, -6.599, 9.353], [-4.328, -6.599, 9.353], [-2.424, -3.156, 9.353], [1.903, -10.043, 9.353], [-4.159, -11.187, 10.171], [-2.254, -7.746, 10.183], [-6.324, -7.748, 10.182], [-0.355, -4.303, 10.17], [-4.424, -4.303, 10.176], [-0.094, -11.188, 10.173], [1.813, -7.744, 10.173], [-4.032, -13.499, 11.774], [-2.126, -10.06, 11.769], [-6.207, -10.067, 11.772], [-0.229, -6.623, 11.774], [-4.3, -6.62, 11.77], [-2.41, -3.17, 11.762], [1.929, -10.072, 11.762], [-4.123, -11.207, 12.66], [-2.2, -7.757, 12.71], [-6.265, -7.795, 12.708], [-0.321, -4.346, 12.654], [-4.396, -4.329, 12.691], [-0.053, -11.219, 12.68], [-6.003, -14.659, 12.661], [-6.114, -12.359, 13.352], [-4.183, -8.925, 13.322], [-0.412, -2.043, 13.343], [-2.324, -5.442, 13.331], [-3.975, -15.825, 13.321], [-2.056, -12.355, 13.372], [-0.132, -8.917, 13.351], [-6.971, -14.195, 15.586], [-7.248, -10.663, 15.543], [-5.893, -17.3, 15.421], [-4.129, -12.354, 15.575], [-4.937, -8.449, 15.923], [-3.026, -15.402, 15.869], [-9.68, -16.879, 15.436], [-10.114, -13.342, 15.906], [-8.12, -20.239, 15.398], [-7.433, -16.725, 18.426], [-8.131, -13.162, 18.509], [-6.658, -20.212, 18.394], [-4.863, -14.348, 18.454], [-5.513, -10.886, 18.457], [-4.136, -17.821, 18.491], [-10.015, -19.028, 18.442], [-10.715, -15.562, 18.49], [-9.267, -22.47, 18.576], [-6.843, -14.767, 21.139], [-7.651, -11.324, 21.139], [-6.035, -18.211, 21.139], [-4.218, -12.472, 21.139], [-5.026, -9.028, 21.139], [-3.41, -15.915, 21.139], [-9.467, -17.063, 21.139], [-10.275, -13.62, 21.139], [-8.659, -20.507, 21.139], [-7.448, -16.68, 23.897], [-8.256, -13.237, 23.897], [-6.64, -20.124, 23.897], [-4.824, -14.385, 23.897], [-5.632, -10.941, 23.897], [-4.016, -17.828, 23.897], [-10.073, -18.976, 23.897], [-10.881, -15.533, 23.897], [-9.265, -22.42, 23.897]]}, "work_of_adhesion_is_capped": "The calculated work to part is larger than the metal's own work of cohesion, so the work of adhesion is the latter. The work to part is the interface's, and a margin of under about 0.1 J/m² doesn't settle which would break first.", "run_times": ["search of a film's placings with PET-MAD (99 atoms): 63 s on 16 vCPUs (AMD EPYC).", "r²SCAN+rVV10 relaxation of a slab, 5 runs (36 to 99 atoms): 34 to 243 s each on 16 vCPUs (AMD EPYC, Intel Xeon)."]}